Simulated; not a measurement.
{"formula": "InGa3Bi", "space_group": "C2/m", "property": "orbital make-up of the electronic states", "method": {"name": "r²SCAN, with Löwdin's projections of the states", "program": "our DFT code", "known_error": "In our tests on 61 crystals, our DFT code and VASP agreed within 0.05 eV on a centre and 1 point on a share nine times in ten, but another choice of orbitals often changes a share by 10 to 60% of itself, and typically moves a centre by 0.1 eV, or by 0.3 for an early metal's d and 0.7 for a metal's p."}, "notes": ["Our DFT code projects the states on free atoms' orbitals, made orthogonal by Löwdin's method, and our own script averages over energy, so counts and shares are approximate.", "A shell's centre is the mean energy of the middle 80% of its filled states, over all its element's atoms, and its marks are the means around their 10% and 90% points. Its count includes its share of the bonds, so a formally empty shell has one too.", "Energies are from the Fermi level, and states are counted down to −17 eV. A shell may have gaps between its marks, so its centre is a mean and needn't be a level. Weight in a distant band can pull a mark far out, and the centre too.", "Densities of states are of both spins, and are converged to about 5%, except beside narrow peaks and in dips. Those at the Fermi level are averaged over about 0.1 eV, so beside a steep edge they take in its tail.", "The rest of the states lies in shells that aren't named, such as most elements' outer s, or in no orbital, as between the atoms.", "These states are calculated without spin–orbit coupling, which would split Bi 6p and In 5p."], "caution": "The crystal's structure or ground state is in some doubt; see the notes after the results.", "structure": {"cell": {"a": 16.373, "b": 4.609, "c": 6.666, "beta": 109.05}, "sites": [["In", "4i", 0.0766, 0, 0.3818], ["Ga", "4i", 0.1713, 0, 0.0528], ["Ga", "4i", 0.2467, 0, 0.7696], ["Ga", "4i", 0.3052, 0, 0.4427], ["Bi", "4i", 0.4402, 0, 0.1372]], "relaxed_in": "r²SCAN", "starting_structure": "a calculated one from the Alexandria database"}, "values": {"filled_shells": {"In 5s": {"electrons_per_atom": 1.4, "centre_eV": -4.53, "lower_mark_eV": -7.7, "upper_mark_eV": -1.2}, "In 5p": {"electrons_per_atom": 1.5, "centre_eV": null, "lower_mark_eV": null, "upper_mark_eV": -0.5}, "Ga 4s": {"electrons_per_atom": 1.2, "centre_eV": -5.8, "lower_mark_eV": -9.9, "upper_mark_eV": -1.6}, "Ga 4p": {"electrons_per_atom": 1.9, "centre_eV": -3.88, "lower_mark_eV": null, "upper_mark_eV": -0.6}, "Bi 6s": {"electrons_per_atom": 1.8, "centre_eV": -10.73, "lower_mark_eV": -12.3, "upper_mark_eV": -5.0}, "Bi 6p": {"electrons_per_atom": 3.0, "centre_eV": -2.69, "lower_mark_eV": -6.5, "upper_mark_eV": -0.7}}, "states_at_the_fermi_level_per_eV_per_atom": 0.37, "mean_states_per_eV_per_atom_in_ranges_from_the_fermi_level": {"−1.5 to 0 eV": 0.44, "−0.3 to 0 eV": 0.39, "0 to 0.3 eV": 0.36, "0 to 1.5 eV": 0.43}, "shares_at_the_fermi_level_percent": {"Ga 4p": 44, "Bi 6p": 20, "In 5p": 17, "Ga 4s": 11, "In 5s": 5, "Bi 6s": 2, "the rest": 2}, "states_at_the_fermi_level_per_eV_per_atom_of_its_element": {"In 5s": 0.084, "In 5p": 0.31, "Ga 4s": 0.065, "Ga 4p": 0.27, "Bi 6s": 0.038, "Bi 6p": 0.37}}, "ground_state": {"method": "r²SCAN", "program": "our DFT code", "energy_above_hull_meV_per_atom": 136, "magnetic_order": "none"}, "notes_on_the_results": {"notes": ["Part of In 5p lies far down, among the s bands, which pull its lower mark down to −10.0 eV, and can pull its centre too, which comes out at −3.50 eV, so neither is given as a value.", "Part of Ga 4p lies far down, among the s bands, which pull its lower mark down to −9.4 eV, so that isn't given as a value.", "Within 1.5 eV of the Fermi level the density of states, per eV and atom and averaged over about 0.1 eV, is highest (0.51) at the lower end of that range. Within 1.5 eV of the Fermi level it is lowest (0.35) at +0.15 eV.", "The remaining notes are on the crystal's structure and ground state.", "The crystal's relaxation moved far from the starting structure."]}, "run_times": {"this_property": ["Our DFT code, r²SCAN single point with density of states (10 atoms, 384 k-points, 2,475-point k-mesh for the density of states): 74 s on 16 vCPUs (AMD EPYC)."]}}